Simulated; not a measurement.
{"formula": "P2O5", "space_group": "Fdd2", "property": "band gap", "method": {"name": "HSE06, without phonons or spin–orbit coupling, but for the values that name the coupling", "program": "dft"}, "notes": ["The remaining notes are on the crystal's structure and ground state.", "A real form can lie above another if it is made at high pressure or temperature. DFT can also misrank two forms, as r²SCAN puts rutile above anatase, and hcp Co above bcc."], "values": {"band_gap_eV": 7.63, "gap_type": "direct", "valence_top_at": "Γ", "conduction_bottom_at": "Γ", "least_direct_gap_eV": 7.63, "band_gap_with_spin_orbit_eV": 7.63}, "measured": ["Measured on P2O5 (amorphous): optical gap 8.6 eV (UV absorption edge)."], "structure": {"cell": {"a": 8.137, "b": 16.367, "c": 5.321}, "sites": [["P", "16b", 0.0802, 0.0753, 0], ["O", "8a", 0, 0, 0.1431], ["O", "16b", 0.071, 0.3637, 0.4746], ["O", "16b", 0.0842, 0.3062, 0.0188]], "relaxed_in": "r²SCAN", "starting_structure": "a calculated one from the Materials Project"}, "ground_state": {"method": "r²SCAN", "program": "dft", "energy_above_hull_meV_per_atom": 7, "band_gap_eV": 6.42, "magnetic_order": "none"}, "notes_on_the_results": {"notes": ["Spin–orbit coupling doesn't change the gap in r²SCAN on this structure, and so is taken not to change HSE06's.", "The remaining notes are on the crystal's structure and ground state.", "The crystal's relaxation began in space group P1 with 14 atoms in the primitive cell, and ended within 0.03 Å of the higher symmetry of space group Fdd2.", "The crystal lies 7 meV per atom above another structure of this formula, a measured one (COD 2003536) in space group Pnma, whose strongest bonds, judged by their lengths, form layers."], "on_the_method": {"known_error": "In our tests on 19 crystals other than halides to which it gave over 6 eV, HSE06 missed the measured gap, mostly an edge of absorption, by 0.65 eV on average, and was usually too narrow."}}, "run_times": {"this_property": ["HSE06 single point with band energies (14 atoms, 30 k-points, bands at 5 k-points): 15 s on 16 vCPUs (Intel Xeon).", "r²SCAN+SOC single point with band energies (14 atoms, 48 k-points, with a search for the band edges over many further k-points): 30 s on 16 vCPUs (Intel Xeon).", "Together these used 12 vCPU-minutes.", "Of these, the runs added for a study of the band edges with spin–orbit coupling (methods run: r²SCAN+SOC) used 8.0 vCPU-minutes.", "A calculation may also rest on runs that weren't added for it."]}}